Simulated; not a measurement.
{"material": "amorphous Ga₉₄Hf₆ oxide", "family": "amorphous oxide semiconductors", "design": {"base": "Ga", "second": "Hf", "second_percent": 6, "third": null, "third_percent": 0, "fourth": null, "fourth_percent": 0}, "nominal_atomic_percent": {"Ga": 37.15, "Hf": 2.37, "O": 60.47}, "method": "One cell of this glass, which learned potentials quenched from the melt and DFT then relaxed. One cell's values scatter about the glass's. Springs kept the hot anions from pairing. So fast a quench leaves more disorder than a real glass has, and the composition may really crystallise or unmix. VASP then calculated the cells in r²SCAN+rVV10 at one k-point, without spin. A cell counts as relaxed if no force is over 0.15 eV/Å. A learned potential proposes how the ions follow a strain or a field, and directions in which it slides are pinned. That can leave one cell's modulus a fifth too high. The moduli are Voigt's averages, an upper bound. Neighbours are counted within 1.32 times the cation's usual distance to its three nearest anions, and their means are over the cations. The mean bond length averages each kind of bond's median. The formation energy is from the elements' crystals and molecules, whose runs had their own cutoff and k-meshes, with no correction. The electrons' responses are plain r²SCAN's. The spectrum is of independent electrons on a finer mesh, with the empty bands raised by HSE06's shift. Tauc's line is fitted where α is 30,000 to 200,000 per cm, and no gap is given where it ends well below the cells' lowest transitions. The index is at 633 nm, from ε∞ in a finite field, with that spectrum's dispersion.", "check_against_measurements": {"summary": "Against measurements on dense films and bulk glasses of oxides and oxynitrides, this method's mean error, and its root-mean-square error in a change, were: density 1% low and 5% (45 cases); Young's modulus 18% low and 21% (29 cases); index 1% high and 3% (34 cases); dielectric constant κ 3% low and 37% (76 cases); Tauc gap 13% low and 23% (31 cases, and 1 with no value). Over amorphous materials of all sorts, they were 1% high and 2% for 50 bond lengths, and 1% high and 13% for 53 coordination numbers. No formation energy or thermal conductivity was compared.", "properties": {"density": {"bar": "met", "least_change_taken_as_resolved": "12%"}, "Young's modulus": {"bar": "missed, with an error in a change of 21% (23% among films), against a bar of 11% and 64% for predicting no change", "least_change_taken_as_resolved": "26%"}, "refractive index": {"bar": "missed, with an error in a change of 4.1% among films, against a bar of 3.5% and 19% for predicting no change", "least_change_taken_as_resolved": "7%"}, "dielectric constant κ": {"bar": "missed, with an error in a change of 37% (45% among films), against a bar of 15% and 90% for predicting no change", "least_change_taken_as_resolved": "57%"}, "mean bond length": {"bar": "missed, with an error in a change of 2.7% among films, against a bar of 2% and 22% for predicting no change", "least_change_taken_as_resolved": "4%"}, "mean coordination number": {"bar": "missed, with an error in a change of 13% (15% among films), against a bar of 10% and 69% for predicting no change", "least_change_taken_as_resolved": "17%"}}}, "atoms_in_the_cell": {"Ga": 38, "Hf": 2, "O": 61}, "density_g_per_cm3": 5.5, "youngs_modulus_gpa": 112.997, "mean_coordination": 4.8, "mean_bond_length_angstrom": 1.908, "formation_energy_ev_per_atom": -2.11, "bulk_modulus_gpa": 102.838, "shear_modulus_gpa": 42.904, "failures": [], "structure_from_the_learned_potential": {"cubic_cell_side_angstrom": 10.667, "positions_angstrom": {"Ga": [[2.112, 1.741, 8.944], [8.963, 0.369, 8.143], [5.344, 10.26, 2.501], [9.945, 2.471, 10.135], [0.435, 5.038, 9.355], [1.495, 3.517, 6.88], [0.348, 9.688, 2.975], [6.025, 7.353, 3.287], [9.396, 7.149, 3.069], [8.656, 5.88, 7.369], [8.047, 10.113, 4.219], [6.841, 8.369, 7.809], [10.093, 4.676, 4.817], [1.749, 1.648, 1.609], [4.475, 5.211, 1.298], [2.129, 6.74, 7.053], [10.64, 10.077, 0.26], [0.926, 9.32, 7.938], [4.557, 2.078, 0.495], [2.251, 4.307, 3.628], [1.46, 6.377, 1.834], [5.993, 1.209, 5.541], [9.8, 4.032, 1.852], [8.051, 3.158, 7.354], [2.528, 0.608, 5.315], [7.076, 2.995, 10.556], [5.709, 5.206, 9.008], [1.989, 7.741, 10.059], [5.962, 0.216, 9.252], [3.853, 9.785, 7.839], [7.817, 9.239, 1.488], [7.992, 2.204, 3.167], [4.385, 8.324, 5.412], [4.832, 2.853, 7.739], [4.622, 5.375, 5.617], [4.473, 2.512, 3.418], [9.789, 8.119, 5.876], [10.314, 0.908, 5.56]], "Hf": [[8.41, 6.188, 10.534], [4.982, 7.823, 10.666]], "O": [[1.342, 10.504, 1.503], [2.15, 10.648, 8.403], [1.228, 4.398, 5.239], [0.149, 2.442, 1.154], [1.203, 1.761, 6.138], [4.299, 0.99, 2.118], [4.184, 1.295, 4.937], [2.788, 1.887, 10.662], [4.882, 3.478, 1.689], [9.619, 9.089, 4.343], [4.891, 0.82, 7.859], [9.06, 1.659, 6.841], [3.282, 6.764, 5.661], [8.256, 2.436, 9.176], [6.897, 10.304, 5.594], [2.677, 7.984, 8.357], [3.103, 9.658, 6.076], [2.999, 2.727, 7.666], [5.218, 8.608, 7.032], [7.725, 8.081, 3.075], [1.505, 5.198, 7.819], [9.383, 4.376, 6.543], [1.275, 6.134, 10.641], [4.909, 8.866, 3.688], [4.754, 9.492, 9.49], [7.3, 4.817, 7.943], [0.669, 7.843, 6.781], [6.332, 2.257, 3.959], [9.679, 6.486, 4.775], [0.494, 8.796, 9.72], [4.347, 5.841, 10.21], [3.037, 5.623, 2.42], [5.954, 9.184, 1.121], [9.783, 4.37, 10.556], [4.71, 4.808, 7.361], [7.467, 10.019, 8.564], [0.621, 4.937, 2.73], [6.916, 4.86, 10.583], [9.551, 9.944, 1.723], [9.159, 3.669, 3.62], [1.04, 0.029, 4.354], [7.174, 0.03, 2.68], [0.657, 2.992, 8.858], [2.475, 2.56, 3.02], [3.137, 8.029, 0.732], [3.986, 4.092, 4.474], [8.338, 8.099, 0.181], [5.757, 6.662, 4.94], [10.063, 0.617, 9.662], [6.189, 1.237, 0.077], [6.377, 2.589, 6.706], [5.628, 6.614, 1.69], [8.199, 2.777, 1.401], [9.014, 5.881, 1.784], [6.448, 7.11, 9.163], [5.285, 3.24, 9.518], [9.1, 1.02, 4.15], [10.114, 10.037, 6.962], [0.464, 7.807, 2.525], [9.671, 6.225, 8.871], [8.256, 7.616, 6.84]]}}, "structure_relaxed_by_dft": {"cubic_cell_side_angstrom": 10.634, "positions_angstrom": {"Ga": [[2.053, 1.742, 8.919], [8.924, 0.393, 8.129], [5.307, 10.233, 2.482], [9.867, 2.459, 10.158], [0.418, 4.997, 9.331], [1.473, 3.514, 6.863], [0.364, 9.676, 2.958], [6.029, 7.331, 3.269], [9.39, 7.15, 3.05], [8.647, 5.87, 7.335], [8.011, 10.024, 4.18], [6.83, 8.353, 7.793], [10.066, 4.664, 4.787], [1.756, 1.634, 1.622], [4.516, 5.173, 1.29], [2.155, 6.704, 7.023], [10.6, 10.005, 0.252], [0.91, 9.3, 7.895], [4.521, 2.059, 0.487], [2.252, 4.315, 3.62], [1.565, 6.433, 1.822], [5.996, 1.188, 5.532], [9.789, 4.065, 1.848], [8.024, 3.157, 7.328], [2.516, 0.624, 5.309], [7.028, 2.976, 10.531], [5.68, 5.19, 8.991], [1.962, 7.662, 9.999], [5.932, 0.214, 9.234], [3.828, 9.748, 7.816], [7.79, 9.254, 1.444], [7.974, 2.161, 3.125], [4.373, 8.309, 5.392], [4.801, 2.842, 7.703], [4.645, 5.356, 5.593], [4.466, 2.5, 3.421], [9.769, 8.101, 5.863], [10.269, 0.898, 5.531]], "Hf": [[8.352, 6.194, 10.484], [4.913, 7.802, 0.002]], "O": [[1.358, 10.457, 1.474], [2.135, 10.618, 8.36], [1.236, 4.405, 5.228], [0.171, 2.474, 1.173], [1.182, 1.755, 6.142], [4.231, 0.978, 2.103], [4.186, 1.272, 4.931], [2.752, 1.9, 10.623], [4.905, 3.441, 1.691], [9.626, 9.051, 4.314], [4.89, 0.803, 7.806], [9.01, 1.652, 6.796], [3.288, 6.732, 5.604], [8.2, 2.391, 9.137], [6.877, 10.223, 5.584], [2.729, 7.927, 8.341], [3.078, 9.615, 6.049], [2.974, 2.719, 7.651], [5.189, 8.547, 7.036], [7.712, 8.112, 3.063], [1.508, 5.183, 7.807], [9.371, 4.354, 6.528], [1.27, 6.066, 10.618], [4.883, 8.827, 3.662], [4.688, 9.481, 9.497], [7.292, 4.819, 7.954], [0.696, 7.812, 6.752], [6.321, 2.252, 3.949], [9.634, 6.47, 4.765], [0.492, 8.744, 9.662], [4.302, 5.822, 10.174], [3.094, 5.597, 2.436], [5.924, 9.145, 1.1], [9.693, 4.372, 10.524], [4.692, 4.811, 7.351], [7.446, 9.987, 8.565], [0.638, 4.99, 2.722], [6.859, 4.842, 10.583], [9.516, 9.972, 1.729], [9.136, 3.642, 3.597], [1.045, 0.053, 4.332], [7.132, 0.063, 2.654], [0.604, 2.994, 8.835], [2.458, 2.554, 3.043], [3.052, 7.931, 0.791], [3.985, 4.062, 4.484], [8.407, 8.119, 0.169], [5.801, 6.629, 4.925], [10.062, 0.617, 9.628], [6.163, 1.211, 0.106], [6.352, 2.606, 6.671], [5.644, 6.61, 1.656], [8.195, 2.732, 1.36], [8.935, 5.88, 1.783], [6.447, 7.113, 9.198], [5.252, 3.211, 9.493], [9.057, 0.985, 4.128], [10.056, 9.995, 6.927], [0.483, 7.809, 2.498], [9.646, 6.229, 8.845], [8.224, 7.602, 6.814]]}}, "run_times": ["melt and quench on the learned potential PET-MAD-S 1.6 (with VASP's single points, to correct its pressure), 6 runs (99 to 101 atoms): 1,739 to 3,180 s each on 16 vCPUs (AMD EPYC, Intel Xeon).", "r²SCAN+rVV10 relaxation in VASP, 6 runs (99 to 101 atoms): 414 to 903 s each on 16 vCPUs (AMD EPYC, Intel Xeon).", "r²SCAN response to a field in VASP, 4 runs (99 to 101 atoms): 996 to 3,057 s each on 16 vCPUs (AMD EPYC, Intel Xeon).", "r²SCAN+rVV10 force constants in VASP, 4 runs (99 to 101 atoms): 916 to 1,339 s each on 16 vCPUs (AMD EPYC).", "r²SCAN+rVV10 elastic constants in VASP, 6 runs (99 to 101 atoms): 1,552 to 2,649 s each on 16 vCPUs (AMD EPYC, Intel Xeon).", "HSE06 levels in VASP, 4 runs (99 to 101 atoms): 259 to 404 s each on 16 vCPUs (AMD EPYC).", "r²SCAN optical spectrum in VASP, 4 runs (99 to 101 atoms): 1,370 to 2,940 s each on 16 vCPUs (AMD EPYC)."]}